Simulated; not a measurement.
{"formula": "YNi2Ga3", "space_group": "P6/mmm", "property": "plasma frequency and Fermi velocity", "method": {"name": "r²SCAN", "program": "The DFT code and BoltzTraP2 26.3.1", "known_error": "In our tests on 28 metals, its plasma frequencies missed the measured ones by 13% in the median and were mostly too high, most of all in the magnets Fe and FeSn, at 1.7 and 2.6 times the measured."}, "notes": ["BoltzTraP2 interpolated the bands from 182 irreducible k-points. The sums over the Fermi surface are at 300 K, without spin–orbit coupling. The plasma frequency is Drude's, unscreened. All electrons are taken to have one mean free path λ, which isn't calculated. Correlations that make electrons heavier are left out."], "caution": "The crystal's structure or ground state is in some doubt; see the notes after the results.", "values": {"plasma_frequency_eV": 3.09, "rms_fermi_velocity_1e5_m_per_s": 3.13, "resistivity_times_mean_free_path_1e-16_ohm_m2": 17.8, "lowest_plasma_frequency_eV": 2.29, "highest_plasma_frequency_eV": 4.26, "resistivity_times_mean_free_path_along_best_axis_1e-16_ohm_m2": 10.1, "resistivity_times_mean_free_path_along_worst_axis_1e-16_ohm_m2": 28.8}, "structure": {"cell": {"a": 9.304, "c": 3.771}, "sites": [["Y", "1a", 0, 0, 0], ["Y", "2d", "1/3", "2/3", 0.5], ["Ni", "6k", 0.2878, 0, 0.5], ["Ga", "3f", 0.5, 0, 0], ["Ga", "6l", 0.1839, 0.3678, 0]], "relaxed_in": "r²SCAN", "starting_structure": "a calculated one from the Materials Project"}, "ground_state": {"method": "r²SCAN", "program": "dft", "energy_above_hull_meV_per_atom": 110, "magnetic_order": "none"}, "notes_on_the_results": {"notes": ["The plasma frequency is 2.29 eV in the ab plane and 4.26 along c, with a root mean square of 3.09. On their own k-mesh, these sums have 0.59 states per eV and atom at the Fermi level.", "The resistivity times λ is 28.8 × 10⁻¹⁶ Ω m² in the ab plane and 10.1 along c, with a harmonic mean of 17.8.", "The remaining notes are on the crystal's structure and ground state.", "Another structure of this formula, one from OQMD in space group P6/mmm too but with its atoms arranged differently, lies 101 meV per atom below the crystal."]}, "run_times": {"this_property": ["r²SCAN single point with band energies, 5 runs (18 atoms, 275 k-points): from 7 s (bands at 35 k-points) to 60 s (bands at 320 k-points) on 16 vCPUs, summing to 2.6 min.", "BoltzTraP2, band interpolation and Boltzmann transport, 3 runs (18 atoms, 11 bands): from 5 s (35 irreducible k-points) to 6 s (182 irreducible k-points) on 4 vCPUs (AMD EPYC), summing to 16 s.", "Together these used 43 vCPU-minutes."]}}